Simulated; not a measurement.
{"formula": "Mg2C3", "space_group": "C2/m", "property": "barrier to an ion's migration", "of": {"ion": "Mg", "charge": 2, "mechanism": "vacancy", "path": "the easiest that leads in all three directions"}, "method": {"name": "r²SCAN in a supercell, on paths from nudged elastic bands in the learned potential PET-MAD", "program": "The DFT code, with UPET 0.3.1 and ASE 3.30 for the paths", "known_error": "For doubly charged ions in crystals without moments we have compared only four barriers with measurements, which plain r²SCAN missed by 0.1 to 0.3 eV, three of them too low."}, "notes": ["The barrier is the least energy, above the lowest form of one isolated vacancy, at which the hops that were found join into one network in three directions. The energy to make the vacancy, its binding to other defects, and zero-point motion are left out.", "The supercell has 60 atoms and repeats every 9.0 Å, with the crystal's lattice held. The vacancy is made by removing Mg²⁺, against a uniform background charge, so no polaron goes with it.", "The potential's own figures and the size corrections come from structures that the learned potential PET-MAD relaxed and DFT didn't. The potential was trained on r²SCAN, and has no notion of charge.", "Each energy has its own size correction, for the strain between the defect and its periodic copies, which the potential finds in a cell of 300 atoms. By a sum over point charges, the charge's interaction with its copies makes the barrier too high by about 1.0 eV divided by the static permittivity, which wasn't calculated.", "The limiting hop is that of DFT's path, and needn't be the one that sets the potential's own barrier.", "The search follows a limited number of forms and hops, and can miss a lower path.", "Fixed settings of the search for hops, unless a run says otherwise: BFGS relaxes the defect's forms to 0.015 eV/Å or for 150 steps, whichever comes first. Each hop is first relaxed halfway along, in up to 5 of the roomiest ways past the atoms in between. Only hops that may bear on a barrier, and a few more, get a band, by one of those ways. Another way gets one only if its middle lies below that band's top, so a lower way can be missed. A band starts with 5 to 9 images between its ends, and has springs of 1 eV/Å² and the improved tangent. FIRE moves it to 0.3 eV/Å or for 25 steps, and then, with its top image climbing and looser limits for the others, to 0.04 eV/Å or for 80 steps. A band that passes a resting place is split there. A top image that hasn't settled is then moved on its own, by BFGS. A hop is given up if its ends relax to other places, if over 0.12 eV/Å is left on its top image, or if an atom jumps over 2.2 Å between images. In a larger cell BFGS relaxes each form and saddle to 0.01 eV/Å or for 110 steps, with a saddle kept from moving along its unstable mode, or along its band if none is found. It counts as lost there if its fastest atom's distance to one of its 4 nearest neighbours changes by over 0.3 Å. Any band still running 120 minutes into the search is stopped, and so is any relaxation at 180 minutes.", "Fixed settings of the denser bands in PET-MAD: up to 12 hops that still have no saddle, and may decide the easiest path or the barrier that was asked for, get such bands from two starts, and keep the lower. Those have 7 to 35 images between their ends, whatever number the run has set, and springs of 5 eV/Å². FIRE moves them whole for up to 250 steps, and only then do their top images climb, by BFGS. They are given up 220 minutes into the search, and in this potential the search's other two limits on time are 180 minutes longer than usual.", "Fixed settings of DFT's correction of a hop: it takes up to 10 quasi-Newton steps, which start from the potential's force constants and move no atom over 0.2 Å. They end once the next is predicted to change the energy by under 0.02 eV, or 0.06 after the last that is allowed, and that change is added. A saddle whose first forces reach 0.15 eV/Å (rms) is also tested by a step off it, if any step is left.", "The remaining notes are on the crystal's structure and ground state.", "The gap in r²SCAN is typically 20 to 30% too narrow, by our tests."], "caution": "The crystal's structure or ground state is in some doubt; see the notes after the results.", "structure": {"cell": {"a": 4.773, "b": 4.678, "c": 5.012, "beta": 104.31}, "sites": [["Mg", "4i", 0.3083, 0, 0.6984], ["C", "2a", 0, 0, 0], ["C", "4i", 0.1957, 0, 0.2386]], "relaxed_in": "r²SCAN", "starting_structure": "a calculated one from the Materials Cloud three-dimensional crystals database, as copied in the data set Massive Atomic Diversity"}, "values": {"barrier_in_all_three_directions_eV": 1.05, "hops_calculated_in_DFT": [{"between": "two Mg sites", "length_Å": 3.03, "saddle_above_the_lowest_form_eV": 0.97}, {"between": "two Mg sites", "length_Å": 3.02, "direction": "along [1 0 −1]", "saddle_above_the_lowest_form_eV": 1.05}, {"between": "two Mg sites", "length_Å": 3.12, "direction": "in the ac plane", "saddle_above_the_lowest_form_eV": 1.06}], "neighbours_of_the_moving_ion": {"at_the_limiting_saddle": "2 C at 1.99 Å and 4 Mg at 2.87 Å", "nearest_other_atom_there": "C at 2.89 Å", "nearest_C_there_had_they_not_moved": "1.70 Å", "nearest_C_when_it_is_on_its_lattice_site": "6 at 2.23 to 2.50 Å"}, "size_correction_in_the_barrier_eV": 0.08, "by_the_learned_potential_alone": {"barrier_in_all_three_directions_eV": 0.95, "energies_along_the_limiting_hop_without_size_correction_eV": [0.0, 0.2, 0.58, 0.8, 0.59, 0.21, 0.01], "limiting_hop_bows_by_Å": 0.0}}, "ground_state": {"method": "r²SCAN", "program": "dft", "energy_above_hull_meV_per_atom": 112, "magnetic_order": "none"}, "notes_on_the_results": {"notes": ["The path also needs 1 other kind of hop, with a lower saddle, which this calculation left to the potential.", "On the potential's vacancy and saddle, r²SCAN found forces of 0.10 eV/Å (rms). Relaxing them in r²SCAN moved atoms by up to 0.03 Å. That took 1 step for the vacancy and 1 step for the saddle.", "Of 6 candidate hops, the potential has a finished band for 5. With no correction for the cell's size, it has the limiting hop's top at 0.80 eV. The lowest hops that this calculation left to the potential are one of 3.12 Å in the ac plane, with its top at 0.31 eV; one of 3.34 Å along ⟨110⟩, at 1.50 eV. Those with no finished band include one of 3.97 Å, whose roughly relaxed middle lies at 3.26 eV.", "The easiest path, which crosses the crystal in the (2 0 −1) plane, takes 0.97 eV, by a calculation that rests partly on structures which only the potential relaxed.", "In the supercell the potential has 0.80 eV for the saddle that limits its own easiest path, and on the same structures, with no atom moved, a second potential, PET-OMat, has 0.79 eV.", "The remaining notes are on the crystal's structure and ground state.", "Another structure of this formula, one from the Materials Project in space group Pnnm, lies 53 meV per atom below the crystal."]}, "run_times": {"this_property": ["The learned potential PET-MAD, relaxations and nudged elastic bands for a vacancy's hops, then single points of the smaller cell in PET-OMat (59 atoms, at least 5 paths, minima and saddles relaxed again with 299 atoms): 3.3 min on 16 vCPUs (AMD EPYC).", "The learned potential PET-MAD, finite-difference Hessian to precondition DFT's steps, 4 runs (59 atoms): 33 to 51 s each on 4 vCPUs, summing to 2.6 min.", "r²SCAN single point, 8 runs (59 atoms, 1 k-point, charged cell): 9 to 15 s each on 4 vCPUs (AMD EPYC), summing to 98 s.", "Together these used 70 vCPU-minutes."]}}